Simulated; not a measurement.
{"formula": "MnV2O4", "space_group": "I4_1/a", "property": "band gap and magnetic moments under pressure", "method": {"name": "r²SCAN+U (U = 1.7 eV on Mn and 1 eV on V), from cells of slightly less and more volume with the shape and atoms relaxed, at 0 K", "program": "dft", "known_error": "In our tests of r²SCAN on nine mostly stiff crystals without moments, the gap's dE/d ln V was on average 1.0 eV from the measured one and its dE/dP 7 meV per GPa, though a soft crystal's error per GPa can be many times that, and those tests say nothing of a magnet's slopes."}, "notes": ["The remaining notes are on the crystal's structure and ground state.", "In our tests on oxides, the gap in r²SCAN with a U missed measured ones by 0.5 eV on average, and was about as often too wide as too narrow.", "r²SCAN+U can choose the wrong magnetic order, or give one to a crystal that really has none.", "With a U, an order of the d orbitals can distort a crystal far more than it really does."], "structure": {"origin_choice": 2, "cell": {"a": 6.107, "c": 8.327}, "sites": [["Mn", "4a", 0, 0.25, 0.125], ["V", "8d", 0, 0, 0.5], ["O", "16f", 0.0083, 0.0287, 0.7401]], "relaxed_in": "r²SCAN+U (U = 1.7 eV on Mn and 1 eV on V)", "starting_structure": "a measured one from the Crystallography Open Database"}, "values": {"gap_slope_with_pressure_meV_per_GPa": -6.5, "gap_slope_with_log_volume_eV": 1.13, "least_direct_gap_slope_with_log_volume_eV": 1.47, "log_moment_slope_with_log_volume": 0.21, "hydrostatic_bulk_modulus_GPa": 175}, "ground_state": {"method": "r²SCAN+U", "program": "dft", "energy_above_hull_meV_per_atom": 0, "band_gap_eV": 1.35, "magnetic_order": "ferrimagnetic"}, "notes_on_the_results": {"notes": ["With 2% less and more volume (steps of 0.02 in ln V), and the shape and atoms relaxed, in the same magnetic order, the pressure changes by +3.63 and −3.35 GPa, which is a bulk modulus of 175 GPa. Each 1% of volume changes a by 0.28% and c by 0.45%.", "The r²SCAN+U gap changes by −25 meV when squeezed and by +20 meV when stretched, so dE/d ln V is 1.13 eV and dE/dP is −6.5 meV per GPa.", "The least direct gap changes by −31 meV when squeezed and by +28 meV when stretched, so its dE/d ln V is 1.47 eV and its dE/dP is −8.4 meV per GPa.", "The integral of the spin density's size, which is 1.25 μB per atom, changes by −0.43% when squeezed and by +0.42% when stretched, so d ln m/d ln V is 0.21. The net moment doesn't change.", "The remaining notes are on the crystal's structure and ground state.", "The crystal's relaxation began in space group Fd-3m with 14 atoms in the primitive cell, and didn't keep that symmetry."]}, "run_times": {"this_property": ["r²SCAN+U relaxation in a fixed cell, 5 runs (14 atoms, 288 k-points, spin-polarised): from 11 s (1 step) to 24 s (4 steps) on 16 vCPUs (AMD EPYC), summing to 84 s.", "r²SCAN+U single point with band energies, 3 runs (14 atoms, 288 k-points, spin-polarised): from 10 s (bands at 49 k-points) to 12 s (bands at 48 k-points) on 16 vCPUs (AMD EPYC), summing to 32 s.", "Together these used 31 vCPU-minutes."]}}